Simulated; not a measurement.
{"formula": "TaNb2W3Mo6", "space_group": "Immm", "property": "optical response and colour of a metal", "method": {"name": "r²SCAN", "program": "dft", "known_error": "In our tests on 21 metals, its reflectance near 633 nm missed the measured one by 4 percentage points in the median, but by 19 to 28 in copper, TiN and AuAl₂, and in an earlier test by 38 in VN."}, "notes": ["The spectrum is that of independent particles, without local fields or spin–orbit coupling. The free electrons' damping isn't calculated, but taken as 0.1 eV. The transitions between bands are smeared by 0.1 eV, and their lifetimes, which would smooth peaks and dips, are left out.", "A reflectance is a flat surface's at normal incidence, and the colour is that of its mirror reflection in daylight. They and ε are means over polarisations. The film is free-standing and has that mean ε, and the sunlight is AM1.5G. The sphere is far smaller than the wavelength, and a value for a range is a mean over photon energy. The dip is the lowest clear local minimum from 390 to 750 nm, and its place is only rough.", "The lowest plasmon is taken as the first energy at which ε₁ rises through zero with an ε₂ under 2, or under 5 if that zero is sharp. The strongest peak of energy loss can lie far higher. Over 8 eV ε₁ often grazes zero, so the plasmon can be many eV wide, and another zero could have counted. Its energy hasn't been tested against measurement."], "structure": {"cell": {"a": 4.505, "b": 6.377, "c": 13.515}, "sites": [["Ta", "2a", 0, 0, 0], ["Nb", "4i", 0, 0, 0.3331], ["W", "2d", 0.5, 0, 0.5], ["W", "4j", 0.5, 0, 0.1659], ["Mo", "4h", 0, 0.2494, 0.5], ["Mo", "8l", 0, 0.2503, 0.1669]], "relaxed_in": "r²SCAN", "starting_structure": "a calculated one from the Alexandria database"}, "values": {"unscreened_plasma_energy_of_free_electrons_eV": 7.23, "least_unscreened_plasma_energy_over_polarisations_eV": 7.14, "polarisation_of_plasmon_and_onset": "none, as they are those of the mean ε", "lowest_plasmon_eV": 11.39, "interband_onset_eV": null, "reflectance_percent": {"450 nm": 56, "550 nm": 53, "633 nm": 58, "650 nm": 59}, "permittivity_at_633_nm": {"ε1": -3.0, "ε2": 22}, "dip_in_reflectance": {"wavelength_nm": 550, "reflectance_percent": 53}, "interband_ε2": {"0.5 eV": 42, "0.75 eV": 33, "1 eV": 34, "1.25 eV": 35, "1.5 eV": 34, "2 eV": 21, "3 eV": 23, "5 eV": 22}, "plasmonic_quality_−ε1/ε2_at_633_nm": 0.14, "colour_CIELAB": {"L*": 78, "a*": 3, "b*": -2, "C*": 4}, "sunlight_absorbed_by_an_opaque_piece_percent": 35, "daylight_through_a_10_nm_film_percent": 20, "width_of_hyperbolic_range_eV": 0.0, "absorption_of_a_small_sphere_in_water_um2_per_um3": {"400 to 700 nm": 11, "700 to 1350 nm": 3.9}, "mean_interband_ε2_from_800_to_2500_nm": 35}, "ground_state": {"method": "r²SCAN", "program": "dft", "energy_above_hull_meV_per_atom": 2, "magnetic_order": "none"}, "notes_on_the_results": {"notes": ["The free electrons' plasma energy is 7.23 eV (7.1 along a, 7.3 along b and 7.2 along c). The mean ε₁ first rises through zero at 2.08 eV, but with an ε₂ of 21 that is too damped to count as a plasmon. The lowest zero that is sharp, or has little loss, is the plasmon at 11.39 eV.", "Up to 8 eV, the mean ε₂ of the transitions between bands has local peaks of 26 at 2.8 eV and 24 at 4.6 eV. It is already over 1 at 0.3 eV, the lowest energy that is looked at, so no onset is given. A clear window, in which it stays under 1 just above the plasmon, is looked for only where the plasmon lies under 5 eV.", "The absorption of a small sphere of it in water has no strong, clear peak between 0.5 and 5 eV, but rises to 25 μm² per μm³ by 5 eV. The sphere's plasmon needs ε₁ near −3.5 and a small ε₂."]}, "run_times": {"this_property": ["r²SCAN single point with independent-particle optics (12 atoms, 320 k-points, 160-point k-mesh for the optics, 203 bands, k·p interpolation between the k-points): 3.9 min on 4 vCPUs (AMD EPYC)."]}}